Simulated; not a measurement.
{"formula": "Mo2CoNi6", "space_group": "C2/m", "property": "magnetocrystalline anisotropy and orbital moments", "method": {"name": "r²SCAN with spin–orbit coupling, in the projected form, by second variation, summed by tetrahedra", "program": "dft", "known_error": "On 20 ferromagnetic metals in our tests, given their measured structures and orders, it had the measured easy direction for 16 and the anisotropy constant within a factor of two for 10, but another order can reverse its sign. r²SCAN has no unique form for spins that can tilt. On 60 random magnets with small cells, in the DFT code but with smearing, older PAW data and coarser k-meshes, the spin–orbit part in its multicollinear form, which we trust less, differed from the projected form's by a median of 21%, and had the other sign for 6. In the projected form, second variation came within 10% of self-consistent runs for 56 of the 58 of those that had both."}, "notes": ["The anisotropy is for 0 K, and includes the dipolar energy. We haven't tested the orbital moments against measurements.", "An element's sites are numbered as they come in the structure.", "The remaining notes are on the crystal's structure and ground state.", "r²SCAN puts the magnetic metals Cr, Fe and Co too low in energy beside many of their compounds, so one that has been made can seem unstable, most of all where that element is among its competing phases.", "r²SCAN can give a metal moments that are too large, or that the real one lacks, and can choose the wrong order."], "caution": "The crystal's structure or ground state is in some doubt; see the notes after the results.", "values": {"anisotropy_constant_MJ_per_m3": 0.25, "anisotropy_energy_meV_per_magnetic_atom": 0.16, "easy_axis": "[0.07 0 1]", "hard_axis": "b", "direction_is_clear_of_the_k_point_error": true, "orbital_moments_μB": {"spins along [0.07 0 1]": {"Co": 0.048, "Ni1": 0.01, "Ni2": 0.001, "Ni3": 0.007}, "spins along [1 0 0.36]": {"Co": 0.053, "Ni1": 0.011, "Ni2": 0.005, "Ni3": 0.009}}}, "structure": {"cell": {"a": 10.767, "b": 3.599, "c": 5.659, "beta": 108.78}, "sites": [["Mo", "4i", 0.4408, 0, 0.6733], ["Co", "2a", 0, 0, 0], ["Ni", "4i", 0.1103, 0, 0.6707], ["Ni", "4i", 0.2229, 0, 0.3316], ["Ni", "4i", 0.3322, 0, 0.001]], "relaxed_in": "r²SCAN", "starting_structure": "a calculated one from the Alexandria database"}, "ground_state": {"method": "r²SCAN", "program": "dft", "energy_above_hull_meV_per_atom": 97, "magnetic_order": "antiferromagnetic", "kind_of_order_is_decided_in_this_method": false}, "notes_on_the_results": {"notes": ["In the calculated order, spins are parallel out to 5.66 Å, and opposed in all of the Co–Co pairs at 5.68 Å and in all at 6.68 Å. The real crystal's pattern can be another.", "Spin–orbit coupling is added to the collinear state by second variation. In r²SCAN the spin moments within atomic spheres are Mo ±0.08, Co ±1.38, Ni1 ±0.19, Ni2 ±0.04, Ni3 ±0.16 μB.", "The easiest direction is [0.07 0 1]. Spins along [1 0 0.36] cost 0.163 meV per magnetic atom more, and along b, the hardest, 0.297. The barrier between the first two is K = 0.252 MJ/m³, to within about 0.016 from the k-points and how they are summed.", "In meV per magnetic atom, the energy along [1 0 0.36] less that along [0.07 0 1] is made of +0.144 from spin–orbit coupling in second variation with smearing, +0.004 from removing the smearing and +0.015 from the dipolar fields between the atoms (without a sample's shape). Half the change in each element's spin–orbit energy is Mo +0.026, Co +0.005, Ni +0.113. That splits what two elements cause together equally between them, and would add up to the first part if second order were exact.", "Orbital moments are means over a site's atoms, projected on orthogonalised (Löwdin) atomic orbitals, in second variation, and positive where parallel to the atom's spin.", "The dipolar part is summed over the spin density of the run without spin–orbit coupling. It leaves out each atom's field on itself, taking an atom to be all the points that lie nearest to it.", "In its projected form, r²SCAN sees the spin density only along the direction that is being tested, so a tilt of the spins away from that direction has no exchange field.", "The finest k-mesh has 1,536 points. The directions' energies are summed on it by tetrahedra, which have no smearing but converge more slowly with the k-mesh. The density, the spin and orbital moments and the elements' shares have a Gaussian smearing of 0.1 eV. The PAW data and the cutoff, of 561 eV, are the defaults of the DFT code.", "The remaining notes are on the crystal's structure and ground state.", "The magnetic order is undecided, since the lowest states are too close to rank with confidence."]}, "run_times": {"this_property": ["r²SCAN single point (18 atoms, 192 k-points, spin-polarised): 38 s on 8 vCPUs (Intel Xeon).", "NumPy and SciPy, dipolar sum over the spin density: 6 s on 8 vCPUs (Intel Xeon).", "r²SCAN single point with force-theorem magnetic anisotropy, continued from the converged state (18 atoms, 192 k-points, 1,536-point k-mesh for the non-self-consistent bands, spin-polarised): 12 min on 8 vCPUs (Intel Xeon).", "Together these used 1.8 vCPU-hours."]}}